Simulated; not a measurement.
{"formula": "Hf2Co2Sn", "space_group": "Cmmm", "property": "magnetocrystalline anisotropy and orbital moments", "method": {"name": "r²SCAN with spin–orbit coupling, in the projected form, by second variation, summed by tetrahedra", "program": "dft", "known_error": "On 20 ferromagnetic metals in our tests, given their measured structures and orders, it had the measured easy direction for 16 and the anisotropy constant within a factor of two for 10, but another order can reverse its sign. r²SCAN has no unique form for spins that can tilt. On 60 random magnets with small cells, in the DFT code but with smearing, older PAW data and coarser k-meshes, the spin–orbit part in its multicollinear form, which we trust less, differed from the projected form's by a median of 21%, and had the other sign for 6. In the projected form, second variation came within 10% of self-consistent runs for 56 of the 58 of those that had both."}, "notes": ["In the calculated order, spins are opposed in all of the Co–Co pairs at 2.58 Å and in none at 3.20 Å. The real crystal's pattern can be another.", "With so heavy an element, second variation can be a third off a self-consistent result.", "The anisotropy is for 0 K, and includes the dipolar energy. We haven't tested the orbital moments against measurements.", "The remaining notes are on the crystal's structure and ground state.", "r²SCAN puts the magnetic metals Cr, Fe and Co too low in energy beside many of their compounds, so one that has been made can seem unstable, most of all where that element is among its competing phases.", "r²SCAN can give a metal moments that are too large, or that the real one lacks, and can choose the wrong order."], "structure": {"cell": {"a": 4.063, "b": 13.343, "c": 3.202}, "sites": [["Hf", "4i", 0, 0.1499, 0], ["Co", "4j", 0, 0.3096, 0.5], ["Sn", "2c", 0.5, 0, 0.5]], "relaxed_in": "r²SCAN", "starting_structure": "a calculated one from the Alexandria database"}, "values": {"anisotropy_constant_MJ_per_m3": 0.51, "anisotropy_energy_meV_per_magnetic_atom": 0.14, "easy_axis": "a", "hard_axis": "b", "direction_is_clear_of_the_k_point_error": true, "orbital_moments_μB": {"spins along a": {"Hf": -0.011, "Co": 0.063}, "spins along c": {"Hf": -0.01, "Co": 0.058}}}, "ground_state": {"method": "r²SCAN", "program": "dft", "energy_above_hull_meV_per_atom": 65, "magnetic_order": "antiferromagnetic"}, "notes_on_the_results": {"notes": ["Spin–orbit coupling is added to the collinear state by second variation. In r²SCAN the spin moments within atomic spheres are Hf ±0.07, Co ±0.99 μB.", "The easiest direction is a. Spins along c cost 0.139 meV per magnetic atom more, and along b, the hardest, 0.460. The barrier between the first two is K = 0.51 MJ/m³, to within about 0.06 from the k-points and how they are summed.", "In meV per magnetic atom, the energy along c less that along a is made of +0.159 from spin–orbit coupling in second variation with smearing, −0.014 from removing the smearing and −0.006 from the dipolar fields between the atoms (without a sample's shape). Half the change in each element's spin–orbit energy is Hf +0.195, Co −0.023, Sn −0.010. That splits what two elements cause together equally between them, and would add up to the first part if second order were exact.", "Orbital moments are means over a site's atoms, projected on orthogonalised (Löwdin) atomic orbitals, in second variation, and positive where parallel to the atom's spin.", "The dipolar part is summed over the spin density of the run without spin–orbit coupling. It leaves out each atom's field on itself, taking an atom to be all the points that lie nearest to it. With touching spheres as the atoms, it would be −0.004 meV per magnetic atom, in place of −0.006.", "In its projected form, r²SCAN sees the spin density only along the direction that is being tested, so a tilt of the spins away from that direction has no exchange field.", "The finest k-mesh has 7,938 points. The directions' energies are summed on it by tetrahedra, which have no smearing but converge more slowly with the k-mesh. The density, the spin and orbital moments and the elements' shares have a Gaussian smearing of 0.1 eV. The PAW data and the cutoff, of 561 eV, are the defaults of the DFT code.", "The remaining notes are on the crystal's structure and ground state.", "Another structure of this formula, one built by analogy in space group P4/mbm, lies 31 meV per atom below the crystal."]}, "run_times": {"this_property": ["r²SCAN single point (10 atoms, 294 k-points, spin-polarised): 20 s on 8 vCPUs (Intel Xeon).", "NumPy and SciPy, dipolar sum over the spin density: 3 s on 8 vCPUs (Intel Xeon).", "r²SCAN single point with force-theorem magnetic anisotropy, continued from the converged state, 2 runs (10 atoms, 294 k-points, spin-polarised): 4.1 min (2,352-point k-mesh for the non-self-consistent bands) and 10 min (7,938-point k-mesh for the non-self-consistent bands) on 8 vCPUs (Intel Xeon).", "Together these used 1.9 vCPU-hours."]}}